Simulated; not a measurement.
{"formula": "Sr4ScTi3O12", "space_group": "Im-3m", "property": "Bader charges", "method": {"name": "r²SCAN, with Bader's analysis of the density", "program": "our DFT code", "known_error": "In our tests on over 100 crystals, our DFT code's and VASP's mean charges of an element differed by 0.01 e in the median, and by about 0.3 e at most, in perchlorates, where our DFT code's match a calculation with all the electrons."}, "notes": ["A Bader charge is not an oxidation state: in a salt it's usually smaller, and in an alloy it also counts how the atoms share the space.", "Our own script averages the atoms' charges, and gives any maximum of the density on a bond between two like atoms of a non-metal or metalloid to those atoms.", "Electrons between the atoms, as in an electride, count as an atom's unless the density has a maximum there.", "The remaining notes are on the crystal's structure and ground state.", "Without a U, r²SCAN can turn an insulating oxide or halide with moments into a metal.", "r²SCAN can give a metal moments that are too large, or that the real one lacks, and can choose the wrong order."], "caution": "The crystal's structure or ground state is in some doubt; see the notes after the results.", "values": {"mean_charges_e": {"Sr": 1.64, "Sc": 2.07, "Ti": 2.34, "O": -1.3}, "mean_basin_volumes_Å3": {"Sr": 16.0, "Sc": 7.7, "Ti": 6.6, "O": 13.0}}, "structure": {"cell": {"a": 7.911}, "sites": [["Sr", "8c", 0.25, 0.25, 0.25], ["Sc", "2a", 0, 0, 0], ["Ti", "6b", 0, 0.5, 0.5], ["O", "12d", 0.25, 0, 0.5], ["O", "12e", 0.2595, 0, 0]], "relaxed_in": "r²SCAN", "starting_structure": "a calculated one from the Alexandria database"}, "ground_state": {"method": "r²SCAN", "program": "our DFT code", "energy_above_hull_meV_per_atom": 31, "magnetic_order": "ferromagnetic", "kind_of_order_is_decided_in_this_method": false}, "notes_on_the_results": {"notes": ["The remaining notes are on the crystal's structure and ground state.", "The magnetic order is undecided, since the lowest states are too close to rank with confidence.", "The ground state's Fermi level lies about 0.3 eV below a gap of about 2.6 eV, with 1 hole between them for every 20 atoms. A functional without exact exchange, or a high symmetry, can spread out a carrier that the real crystal traps."]}, "run_times": {"this_property": ["Our DFT code, r²SCAN single point with Bader charges (20 atoms, 8×8×8 k-mesh, spin-polarised): 25 s on 16 vCPUs (AMD EPYC)."]}}